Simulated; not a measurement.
{"material": "amorphous La₆₀Zr₄₀ oxynitride with 10% N", "nominal_atomic_percent": {"La": 22.91, "N": 6.18, "O": 55.64, "Zr": 15.27}, "how_its_cells_were_made": "The learned potential PET-MAD-S 1.6 cooled 6 melts of about 98 atoms (starting temperature 3800 to 4300 K) at 86 to 250 K/ps, with its pressure corrected to DFT's, to 45% of their starting temperature, and then to 300 K in a few ps. VASP, in r²SCAN+rVV10 without spin, then relaxed each glass's atoms and volume at 0 K. Springs kept the hot anions from pairing. So fast a quench leaves more disorder than a real glass has, and the composition may really crystallise or unmix.", "cell": "Number 2 of 6. One cell's values scatter about the glass's.", "atoms_in_the_cell": {"La": 22, "N": 6, "O": 54, "Zr": 15}, "structure": {"method": "A learned potential's quench, last relaxed in r²SCAN+rVV10 by our DFT code.", "cubic_cell_side_angstrom": 11.531, "positions_angstrom": {"La": [[11.2, 3.5, 8.41], [5.72, 1.54, 1.12], [10.56, 6.04, 4.1], [4.3, 9.85, 5.48], [6.8, 7.13, 5.25], [1.9, 5.54, 6.28], [10.5, 7.26, 7.61], [3.1, 7.05, 2.71], [7.99, 3.15, 10.13], [8.11, 10.79, 10.64], [1.9, 6.32, 10.24], [8.09, 10.35, 3.78], [1.93, 3.51, 2.54], [10.4, 1.36, 0.54], [4.69, 3.67, 8.22], [7.0, 7.39, 1.59], [5.62, 1.63, 4.9], [1.93, 11.35, 3.09], [10.7, 8.6, 1.35], [1.99, 9.61, 8.41], [2.16, 1.29, 6.48], [2.54, 1.02, 10.96]], "N": [[5.68, 8.25, 7.05], [9.71, 3.77, 4.31], [9.82, 1.47, 9.61], [1.19, 0.31, 8.96], [6.46, 11.36, 6.63], [6.36, 9.91, 0.63]], "O": [[11.18, 5.09, 6.79], [0.82, 1.81, 4.29], [6.13, 8.78, 3.52], [6.62, 2.9, 2.87], [6.07, 7.46, 10.41], [4.43, 1.83, 6.95], [3.61, 2.88, 0.85], [6.39, 4.2, 5.5], [4.6, 6.32, 4.37], [8.65, 6.85, 0.07], [3.74, 10.72, 10.06], [1.7, 10.33, 5.66], [4.25, 1.82, 9.69], [6.07, 0.01, 3.16], [8.77, 10.93, 8.16], [11.4, 7.69, 5.49], [8.2, 8.99, 5.73], [7.58, 5.43, 3.14], [2.58, 5.47, 1.0], [8.47, 8.21, 8.72], [9.43, 1.63, 2.75], [6.17, 3.69, 11.48], [6.55, 5.49, 8.62], [5.15, 5.72, 1.83], [11.2, 9.7, 7.46], [8.86, 8.41, 2.72], [3.36, 9.36, 3.41], [10.05, 10.59, 0.4], [1.26, 7.14, 8.09], [7.77, 1.27, 0.16], [3.58, 8.05, 9.48], [4.09, 8.45, 0.95], [1.06, 1.45, 1.34], [3.99, 5.73, 7.28], [3.97, 3.42, 3.73], [0.38, 9.48, 3.19], [1.99, 3.49, 7.46], [6.19, 10.25, 9.26], [10.86, 1.46, 6.78], [3.73, 11.5, 1.44], [6.68, 1.71, 8.7], [8.19, 1.85, 5.47], [10.14, 11.17, 4.74], [10.81, 6.11, 1.83], [3.59, 0.47, 4.64], [0.35, 4.48, 10.54], [3.6, 10.88, 7.38], [9.39, 3.78, 0.74], [3.99, 5.21, 9.97], [1.46, 5.47, 3.89], [9.4, 5.29, 9.56], [8.69, 3.25, 7.69], [11.43, 7.28, 10.95], [8.75, 6.07, 5.97]], "Zr": [[8.38, 4.1, 5.93], [8.08, 1.16, 7.39], [10.35, 1.72, 4.63], [10.41, 5.54, 11.47], [10.84, 0.14, 8.34], [8.51, 3.55, 2.59], [4.97, 10.02, 2.19], [5.5, 4.68, 3.62], [11.45, 9.66, 5.26], [4.93, 9.22, 10.76], [4.41, 4.61, 0.29], [7.84, 6.66, 9.72], [4.97, 6.92, 8.47], [7.28, 9.6, 7.43], [5.0, 0.31, 8.49]]}}, "density": {"method": "The volume that VASP's r²SCAN+rVV10 gave after the learned potential's quench.", "known_error": "It was 4% from the measured density (root mean square) in 45 oxide glasses and dense films.", "g_per_cm3": 5.82}, "thermal_conductivity": {"method": "Calculated by the harmonic theory of Allen and Feldman, in r²SCAN+rVV10 without spin, by our plane-wave PAW DFT code. That relaxed the cell's atoms again at its volume, to 0.003 eV/Å, and found its force constants by perturbation theory, at 500 eV and Γ. They were interpolated to 4×4×4 wavevectors, with the long-ranged forces of the Born charges. A mode's diffusivity sums its couplings to the others by the heat flux, and we gave that sum's delta function a Gaussian's standard deviation of 0.93 meV, which is four spacings of the lower half of the modes. The modes have Bose–Einstein statistics, and the structure is frozen at every temperature. Anharmonicity, the long free paths of sound waves, any electrons' heat and a film's interfaces are left out.", "known_error": "It usually reads low, and it failed its check on films. For about 55 bulk oxide glasses at room temperature, it gave a median 0.8 of the measured value, and 0.65 to 1.1 for eight in ten. About a quarter of those were measured as diffusivities, which we multiplied by our own heat capacities. For 19 oxide and nitride films the median was 0.8 too, but that range was 0.5 to 1.6, and it predicted the changes between one laboratory's films no better than assuming none. In–Zn and In–Ga–Zn oxides read 0.45 to 0.75, and no oxide of Hf or Zr could be checked. Other temperatures are nearly unchecked, and the cold values can be much lower still, as Si₃N₄'s was at 100 K.", "cautions": ["Some of these results are doubtful; see the notes after them."], "at_300_k_w_per_m_k": 0.752, "along_x_y_and_z_at_300_k_w_per_m_k": [0.743, 0.772, 0.741], "by_temperature_w_per_m_k": {"100 K": 0.415, "150 K": 0.553, "200 K": 0.646, "250 K": 0.709, "300 K": 0.752, "400 K": 0.803, "500 K": 0.831, "600 K": 0.847}, "notes_on_the_results": {"cautions": ["In this cell, some interpolated modes away from Γ are imaginary, and are left out."]}}, "dielectric_response": {"method": "Perturbation theory in r²SCAN+rVV10 by our DFT code, on a shifted 2×2×2 mesh, with the ions' part from the harmonic modes at Γ. One soft mode can dominate that part in a cell.", "known_error": "These weren't themselves checked against measurements. In 356 oxide cells both constants were a median 2% above those of a method in VASP, whose static constant erred by about 25% against measured oxides. That one was 1.6 to 1.8 times too high for five of nine films with much La or Zr, and only 0.4 to 0.6 of the four highest measured constants, those of Nb₂O₅, SrTa₂O₆, LaLuO₃ and a bismuth borate.", "electronic_dielectric_constant": 4.57, "static_dielectric_constant": 24.5, "mean_born_charges_e": {"La": 4.15, "N": -3.24, "O": -2.63, "Zr": 4.69}}, "notes_on_the_results": {"remarks": ["1 of the 6 melts showed Bragg peaks at first, and ended amorphous only when cooled again, faster."]}, "run_times": ["r²SCAN+rVV10 relaxation, perturbation theory with a field and Allen–Feldman sums in our DFT code (97 atoms): 711 s on 16 vCPUs (AMD EPYC)."]}